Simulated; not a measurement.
{"formula": "Sr2Mn(BO3)2", "space_group": "R-3m", "property": "effective masses", "method": {"name": "r²SCAN+U without spin–orbit coupling or phonons, as the bare bands' conductivity masses, averaged over each edge's carriers at 300 K", "program": "The DFT code and BoltzTraP2 26.3.1", "known_error": "We have no test on magnets, whose masses depend strongly on the functional and the U."}, "notes": ["A carrier's mass is the harmonic mean over directions.", "The distance to the next band is the least at one k-point, among the states within 0.1 eV of the edge.", "The masses are averaged over magnetic domains.", "The moments are held in their order, which a real crystal may have lost at 300 K. Another order, even of nearly the same energy, can halve or double a heavy mass.", "These masses can depend strongly on the U, and with the same U two codes differed by a quarter in one of our tests. Real carriers in such a crystal may hop as small polarons, which are left out.", "The remaining notes are on the crystal's structure and ground state.", "In our tests on oxides of divalent Mn or Ni, the gap in r²SCAN with a U was mostly too narrow, by up to 1.8 eV.", "r²SCAN+U can choose the wrong magnetic order, or give one to a crystal that really has none."], "caution": "The crystal's structure or ground state is in some doubt; see the notes after the results.", "structure": {"cell": {"a": 5.233, "c": 16.547}, "sites": [["Sr", "6c", 0, 0, 0.2174], ["Mn", "3a", 0, 0, 0], ["B", "6c", 0, 0, 0.4179], ["O", "18h", 0.1521, 0.8479, 0.5816]], "relaxed_in": "r²SCAN+U (U = 1.7 eV on Mn)", "starting_structure": "a calculated one from the Open Quantum Materials Database"}, "values": {"electron_mass_mₑ": 0.51, "electron_masses_by_direction_mₑ": {"in the ab plane": 0.66, "along c": 0.35}, "electron_density_of_states_mass_mₑ": 0.52, "effective_density_of_conduction_states_at_300_K_per_cm3": 9.5e+18, "distance_to_the_next_conduction_band_of_its_spin_eV": 0.94, "hole_mass_mₑ": 2.0, "hole_masses_by_direction_mₑ": {"in the ab plane": 1.8, "along c": 2.6}, "hole_density_of_states_mass_mₑ": 3.6, "effective_density_of_valence_states_at_300_K_per_cm3": 1.7e+20, "distance_to_the_next_valence_band_of_its_spin_eV": 0.39}, "ground_state": {"method": "r²SCAN+U", "program": "dft", "energy_above_hull_meV_per_atom": 24, "magnetic_order": "antiferromagnetic"}, "notes_on_the_results": {"notes": ["The magnetic cell is twice as large as the crystal's primitive cell. That folds the bands, so the next band can be the same one, brought from another wavevector.", "The remaining notes are on the crystal's structure and ground state.", "The crystal lies 24 meV per atom above another structure of this formula, one from OQMD in space group C2/m."]}, "run_times": {"this_property": ["r²SCAN+U single point with band energies, 6 runs (22 atoms, 160 k-points, spin-polarised): from 25 s (bands at 63 k-points) to 80 s (bands at 320 k-points) on 16 vCPUs (AMD EPYC), summing to 5.7 min.", "BoltzTraP2, band interpolation and Boltzmann transport (22 atoms, 6 bands, 625 irreducible k-points): 23 s on 4 vCPUs (AMD EPYC).", "Together these used 93 vCPU-minutes."]}}